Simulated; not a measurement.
{"film": "amorphous In–Ga–Mg oxide (In:Ga:Mg = 1:1:1)", "defect": "an oxygen vacancy", "series": "Oxygen vacancies in amorphous In–Ga–Mg oxide (In:Ga:Mg = 1:1:1), from site to site", "method": "Plane-wave PAW DFT in our DFT code, at the one k-point (¼, ¼, ¼) and at the film's own fixed lattice. r²SCAN found the structures, with the middle of a smooth cutoff at 330 eV in the searches and then at 540 eV. HSE06, DD-PBE0 and HISS are single points at those structures, at 510 eV. DD-PBE0 has 1/ε∞ = 0.3 of exact exchange, by the film's calculated ε∞, and HISS is a double range-separated hybrid. An even number of electrons was relaxed without spin, and then tested for a lower magnetic state in r²SCAN, but in the hybrids only at saddles with a narrow gap. \"HSE06, relaxed\" is no single point, but has each structure converged again in HSE06. At each charge DFT relaxed starting structures about the site, and for a full shell that stayed there a learned potential proposed more. The lowest form at the site was taken, which needn't be the lowest in the cell. Where hops were searched, it then settled, step by step, into any lower minimum that it reaches with its electrons kept, either over less than 0.2 eV or, if that minimum is no hop away, by a way no higher than its lowest hop. Values are for the settled form unless they say otherwise. A vacancy lies at that O site of the perfect film which is left over when all O are matched to those by the least movement, so it can move while trapped electrons stay on some of the same metals. An ionised one often settles at another site, and its main level then includes that move. Annealing, which wasn't done, would let an ionised one find lower sites and the glass close up further about it, and so raise its levels. Where no other start held two electrons, some moved metals or an O by 1 to 3 Å to make room for them, and how fast such a form arises is unknown. A formation energy has the Fermi level at the conduction edge, counts O from ½O₂ and H from ½H₂ at rest, and has Kumagai and Oba's correction for a charge's images. A level (q/q′) is the Fermi level at which those charges tie. Levels are counted from the same method's conduction edge in the perfect cell, with its atoms at rest, so a negative one is in the gap and a positive one in the band. That edge is at Γ, from a 2×2×2 mesh. Electrons that spread over more than a quarter of the atoms are the band's, and give no value. Atoms' shares and charges, lengths and harmonic wavenumbers are r²SCAN's. A free energy adds the ideal gas and three modes for each atom that comes or goes, and no other change in the film's vibrations or edges. To see whether the glass itself had relaxed, each full shell's form was undone, with any missing O put back in the best of up to 25 holes. A form one hop away wasn't, and may include such a gain. It's the end of one of the lowest few hops, and others may end lower. A metal counts as bonded to O and to H within 2.65 and 2.45 Å for In, 2.35 and 2.2 Å for Ga and 2.65 and 2.45 Å for Mg. A bond to O is broken or made if it passes that by 0.15 Å on both sides. Coordinates are in Å from the O, the vacant site, the H or the middle of two H.", "film's_making": "The film is modelled by 6 cubic and periodic cells of 154 atoms, with no surface and no hydrogen of their own. They're fully oxidised (In at +3, Ga at +3, Mg at +2), so no cation dopes them, and they have no carriers. A learned potential cooled each from a melt, at 30 K/ps from 1,900 to 700 K, at no pressure. Its cations began mixed at random, and cells so small can't show whether they would separate. r²SCAN relaxed the cells to zero pressure, though a cube keeps a shear stress, mostly of 1 to 2 GPa, and aged them: it put a vacancy (neutral, and +2) or a proton at each O, or a hydride beside each metal atom, relaxed, undid that and relaxed again, and kept forms that were over 0.04 eV lower with no O–O or metal–metal bond. A wider search can still find lower ones. A sputtered or ALD film isn't made so, and its structure may differ.", "known_errors": "A random sample of defects was repeated, across some tens of amorphous oxides of In or Sn with various other cations. At the same structures, 34 r²SCAN levels differed in VASP by 0.03 eV, and 70 formation energies by 0.05 (root mean squares; 2 and 4% of the gap). From each method's conduction edge, 136 levels lay on average 0.53 eV higher in r²SCAN than in the RPA with G₀W₀'s edge, and 0.38 higher in HSE06 (20 and 14% of G₀W₀'s gap). DD-PBE0's and HISS's differed from the RPA's by 2 and 4% of it (root mean squares), though their gaps are 19 and 23% wider. None of those was a one-electron level, or that of a hydroxyl's own search. The following tests are of the same methods in amorphous In–Ga–Zn oxides, and not in this film. At 34 sites r²SCAN's search was repeated with twice the effort and another seed. Of their 60 forms, 49 kept their energy within 0.05 eV. Seven came out lower, by up to 0.4 eV (about 30% of r²SCAN's gap), and four higher, by up to 0.75. Forms in five compositions were relaxed again in cells eight times as large, in r²SCAN at the lower cutoff and with no new search. Some bare vacancies then gave their electrons to the band, and fell by 0.4 to 1.5 eV (30% of r²SCAN's gap or more), so the small cell can hold forms that a film wouldn't. They were all three neutral ones whose filled level lay within 0.3 eV of the conduction edge, three of 13 from there to 0.7, and seven of nine at +1 within 0.6, but none of 13 deeper forms. With electrons kept at the defect, 39 levels moved by 0.05 eV (root mean square; 4% of that gap), and 81 formation energies by 0.06, but 20 others, in which more than five atoms move over 0.5 Å, by 0.18 (15%). Where the ionised vacancy barely stays at its site, how far it settles depends on the search. ", "lab_check": "Nothing that this method gives for defects in this film has been checked against measurements. Against six measured amorphous oxides with Sn or Mg, HSE06's gaps were on average 31% too narrow, and HISS's and DD-PBE0's 12 and 15% off (root mean squares). What follows is of the same method in oxides of In, Ga and Zn alone. We found no measured thermodynamic level or formation energy of this defect in an amorphous film, so those and their trends with composition are unchecked. In crystalline ZnO, each method makes the vacancy deep, with no stable +1 charge, as is observed. Its filled level's depth there was 32% (1.0 eV) less than its absorption peak's energy in HSE06, which misses our bar of 0.8 eV, and 9 to 11% less in DD-PBE0 and HISS. With no bar set, 53 neutral vacancies' filled levels in amorphous InGaZnO₄ were compared with the mean optical depths of states in two sorts of transistor, which were put down to vacancies only by comparison with DFT. On average HSE06's were 17 and 31% too shallow, DD-PBE0's 36 and 13% too deep, and HISS's within 15%. HSE06's gap of amorphous InGaZnO₄ is 21% under measured ones, and DD-PBE0's and HISS's are 8 to 9% over.", "cell": {"atoms": "In22 Ga22 Mg22 O88", "side_Å": 12.51, "film's_density_g/cm³": 5.2}, "site": "cell 5, site 78 (In3Mg), an O that was chosen at random, apart from its cell's others", "that_O_in_the_perfect_film": {"its_metals_(and_how_many_O_each_has)": "Mg at 2.00 Å (5 O), In at 2.07 Å (6 O), In at 2.14 Å (6 O), In at 2.14 Å (6 O)", "Bader_charge_e": -1.36, "electron's_potential_energy_over_the_mean_at_O_eV": 0.04, "atoms_within_3.5_Å_xyz": "O 0.00 0.00 0.00; Mg 1.95 0.37 -0.20; In -1.02 -0.61 -1.70; In 0.15 -1.95 0.86; In -1.64 1.16 0.76; O 1.72 -1.99 -0.60; O -1.66 1.60 -1.60; O 1.84 1.75 1.41; O -0.74 0.84 2.74; O -0.94 -2.63 -0.97; O -2.94 -0.41 -0.15; O 1.26 -1.14 2.52; O -0.58 2.99 0.53; O -1.70 -2.04 1.84; O 2.33 1.42 -1.85; O 0.36 -0.19 -3.29; Ga 1.86 0.60 2.84"}, "cell's_gap_eV": {"r²SCAN": 1.87, "HSE06": 2.89, "DD-PBE0": 4.07, "HISS": 3.83, "HSE06, relaxed": 2.95}, "calculated_static_permittivity_in_the_correction": 12.0, "charges": [{"charge": "+2", "starting_structures": "29, of which 3 went to another place or bonding", "film's_change": {"furthest_move": "O by 0.89 Å", "move_over_0.5_Å": "5 O, 2 In and 2 Mg", "bonds_broken": "2 In–O and 3 Mg–O", "bonds_made": "4 In–O and 3 Mg–O"}, "atoms_within_3.5_Å_xyz": "O 1.36 -1.20 -0.64; In -0.54 -0.97 -1.92; Mg 2.15 0.64 -0.23; In -1.88 1.10 0.68; In 0.16 -2.07 0.98; O -1.31 1.16 -1.56; O 1.65 1.70 1.35; O -0.88 0.72 2.57; O -0.90 -2.67 -0.73; O -0.69 2.84 0.44; O 1.28 -1.18 2.56; O -3.14 -0.43 -0.19; O -1.74 -2.04 1.85; Ga 1.86 0.59 2.81", "formation_energy_eV": {"r²SCAN": 5.12, "HSE06": 5.35, "DD-PBE0": 6.45, "HISS": 6.53, "HSE06, relaxed": 5.38}, "of_which_the_images'_correction_in_r²SCAN_eV": 0.47, "a_lower_form_one_hop_away": {"hop": "the vacancy moves", "barrier_in_r²SCAN_eV": 0.53, "formation_energy_eV": {"r²SCAN": 3.87, "HSE06": 3.9, "DD-PBE0": 4.9, "HISS": 4.78, "HSE06, relaxed": 3.97}}}, {"charge": "+1", "starting_structures": "3", "trapped_electrons": {"of_the_highest_filled_level": "In with 5 O has 19% (and gains 0.41 e), In with 5 O has 8% (and gains 0.18 e), In with 5 O has 8% (and gains 0.15 e)", "closest_of_those_metals": "In–In at 3.07 Å, against 3.09 in the perfect film"}, "film's_change": {"furthest_move": "O by 0.24 Å"}, "trapped_electrons'_Kohn–Sham_level_eV": {"r²SCAN": -1.03, "HSE06": -1.57, "DD-PBE0": -2.6, "HISS": -2.1, "HSE06, relaxed": -1.57}, "formation_energy_eV": {"r²SCAN": 4.76, "HSE06": 4.77, "DD-PBE0": 5.37, "HISS": 5.58, "HSE06, relaxed": 4.8}, "of_which_the_images'_correction_in_r²SCAN_eV": 0.13}, {"charge": "0", "starting_structures": "31", "trapped_electrons": {"of_the_highest_filled_level": "In with 5 O has 19% (and gains 0.74 e), In with 5 O has 9% (and gains 0.29 e), In with 5 O has 8% (and gains 0.21 e)", "closest_of_those_metals": "In–In at 2.87 Å, against 3.12 in the perfect film"}, "film's_change": {"furthest_move": "In by 0.27 Å"}, "atoms_within_3.5_Å_xyz": "In -0.82 -0.55 -1.53; In 0.08 -1.87 0.85; Mg 2.05 0.32 -0.24; In -1.71 1.11 0.71; O 1.69 -1.82 -0.65; O 1.76 1.67 1.31; O -1.69 1.64 -1.59; O -0.78 0.79 2.67; O 1.27 -1.12 2.46; O -0.94 -2.71 -0.95; O -0.59 2.94 0.49; O -3.06 -0.40 -0.16; O -1.76 -2.04 1.84; O 2.35 1.41 -1.87; O 0.38 -0.16 -3.29; Ga 1.90 0.60 2.81", "trapped_electrons'_Kohn–Sham_level_eV": {"r²SCAN": -0.83, "HSE06": -1.38, "DD-PBE0": -2.39, "HISS": -1.85, "HSE06, relaxed": -1.43}, "formation_energy_eV": {"r²SCAN": 4.24, "HSE06": 4.0, "DD-PBE0": 4.12, "HISS": 4.5, "HSE06, relaxed": 3.99}, "a_lower_form_one_hop_away": {"hop": "the vacancy moves", "barrier_in_r²SCAN_eV": 1.74, "formation_energy_eV": {"r²SCAN": 3.04, "HSE06": 2.9, "DD-PBE0": 3.01, "HISS": 3.36, "HSE06, relaxed": 2.89}}}], "level_(+2/0)_from_the_conduction_edge_eV": {"r²SCAN": -0.44, "HSE06": -0.67, "DD-PBE0": -1.17, "HISS": -1.02, "HSE06, relaxed": -0.69}, "that_level_with_the_lower_forms_one_hop_away_eV": {"r²SCAN": -0.42, "HSE06": -0.5, "DD-PBE0": -0.94, "HISS": -0.71, "HSE06, relaxed": -0.54}, "stable_charge_at_the_conduction_edge,_before_any_hop": {"r²SCAN": "0", "HSE06": "0", "DD-PBE0": "0", "HISS": "0", "HSE06, relaxed": "0"}, "those_methods_agree_on_it": true, "levels_with_every_charge_at_the_chosen_site_eV": {"(+2/+1)": {"r²SCAN": -0.35, "HSE06": -0.58, "DD-PBE0": -1.08, "HISS": -0.95, "HSE06, relaxed": -0.58}, "(+1/0)": {"r²SCAN": -0.52, "HSE06": -0.77, "DD-PBE0": -1.25, "HISS": -1.08, "HSE06, relaxed": -0.81}}, "correlation_energy_U_there,_the_second_electron's_level_less_the_first's_eV": {"r²SCAN": -0.17, "HSE06": -0.19, "DD-PBE0": -0.17, "HISS": -0.13, "HSE06, relaxed": -0.24}, "notes": ["At charge +2, the film doesn't go back once the defect is undone, but in r²SCAN stays 0.06 eV over where it began."], "note_on_the_runs": "A run of rough relaxations has up to four, with the time of all and the steps of the longest.", "run_times": ["rough r²SCAN relaxations of a search, in our DFT code, 29 runs (153 to 154 atoms): 51 to 1,454 s each on 4 vCPUs (AMD EPYC, Intel Xeon).", "relaxations with a learned potential, and not DFT, 2 runs (153 atoms): 8 s each on one shared H100.", "r²SCAN relaxation and single point, in our DFT code, 5 runs (153 to 154 atoms): 195 to 538 s each on 8 vCPUs (AMD EPYC, Intel Xeon).", "single points in HSE06, DD-PBE0, HISS, with the search for lower states, in our DFT code, 4 runs (153 to 154 atoms): 44 to 128 s each on one H100.", "HSE06 relaxation and single point, in our DFT code, 4 runs (153 to 154 atoms): 23 to 60 s each on one H100.", "the molecule O₂ in each method, in our DFT code (2 atoms): 476 s on 8 vCPUs (Intel Xeon).", "r²SCAN force constants by finite differences, in our DFT code (154 atoms): 341 s on 8 vCPUs (Intel Xeon).", "single points in r²SCAN, HSE06, DD-PBE0, HISS, with the search for lower states, in our DFT code (154 atoms): 167 s on one H100.", "single points in HSE06, with the search for lower states, in our DFT code (154 atoms): 32 s on one H100."]}